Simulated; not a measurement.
{"formula": "C19H15O2P", "space_group": "P-1", "property": "spin–orbit splittings at the band edges", "method": {"name": "r²SCAN with spin–orbit coupling", "program": "dft", "known_error": "In our tests on 11 semiconductors with no atom heavier than tellurium, r²SCAN's split-off energies were typically 5% under the measured ones (in Carrier and Wei, arXiv:cond-mat/0403409), while its gaps are usually too narrow, and its spin splittings have had only one test against measurement (Sakano et al., arXiv:1205.3005)."}, "notes": ["The bands, and so the gap, were made self-consistent with spin–orbit coupling, with no atom moved.", "The crystal has an inversion, which with time reversal keeps every level twofold, so no band's spins are split.", "Coordinates of k are in the reciprocal axes of the conventional cell.", "The remaining notes are on the crystal's structure and ground state.", "In a crystal of molecules, the gap in r²SCAN+rVV10 was typically 35 to 45% narrower than by G₀W₀ in our tests."], "values": {"r²SCAN_gap_without_the_coupling_eV": 2.57, "r²SCAN_gap_with_the_coupling_eV": 2.57, "valence_top_at": "zone-boundary point k = (−0.5, 0.5, 0.5)", "conduction_bottom_at": "zone-boundary point k = (0.5, −0.5, 0)", "valence_spin_splitting_meV": 0, "valence_spin_splitting_coefficient_α_eV_Å": 0, "conduction_spin_splitting_meV": 0, "conduction_spin_splitting_coefficient_α_eV_Å": 0}, "structure": {"cell": {"a": 5.461, "b": 10.669, "c": 13.043, "alpha": 92.66, "beta": 100.91, "gamma": 102.17}, "sites": [["C", "2i", 0.0225, 0.4691, 0.1736], ["C", "2i", 0.0143, 0.73, 0.5179], ["C", "2i", 0.0398, 0.0879, 0.7736], ["C", "2i", 0.028, 1.0132, 0.1667], ["C", "2i", 0.0756, 0.8067, 0.2273], ["C", "2i", 0.1116, 0.548, 0.2695], ["C", "2i", 0.1431, 0.3711, 0.15], ["C", "2i", 0.13, 0.7901, 0.6174], ["C", "2i", 0.1454, 0.7423, 0.4354], ["C", "2i", 0.2016, 0.514, 0.9028], ["C", "2i", 0.2117, 1.0102, 0.1063], ["C", "2i", 0.2615, 0.8051, 0.1674], ["C", "2i", 0.3116, 0.5179, 0.3407], ["C", "2i", 0.3491, 0.348, 0.2206], ["C", "2i", 0.3277, 0.9061, 0.1068], ["C", "2i", 0.3794, 0.8631, 0.6355], ["C", "2i", 0.3992, 0.8126, 0.4557], ["C", "2i", 0.4301, 0.4204, 0.317], ["C", "2i", 0.5156, 0.8719, 0.5551], ["H", "2i", 0.0659, 0.9067, 0.8345], ["H", "2i", 0.0226, 0.7806, 0.6796], ["H", "2i", 0.0731, 0.314, 0.0752], ["H", "2i", 0.1825, 0.3242, 0.4966], ["H", "2i", 0.1866, 0.086, 0.7282], ["H", "2i", 0.2608, 0.0882, 0.0582], ["H", "2i", 0.3553, 0.725, 0.1679], ["H", "2i", 0.2888, 0.0725, 0.4305], ["H", "2i", 0.3805, 0.5741, 0.4159], ["H", "2i", 0.4443, 0.2735, 0.2011], ["H", "2i", 0.4696, 0.913, 0.712], ["H", "2i", 0.4554, 0.5943, 0.0238], ["H", "2i", 0.4715, 0.9029, 0.0603], ["H", "2i", 0.5047, 0.8227, 0.3927], ["H", "2i", 0.4108, 0.598, 0.6266], ["P", "2i", 0.0425, 0.3233, 0.6953], ["O", "2i", 0.2921, 0.4177, 0.8981], ["O", "2i", 0.3, 0.611, 0.9753]], "relaxed_in": "r²SCAN+rVV10", "starting_structure": "a measured one from the Crystallography Open Database"}, "ground_state": {"method": "r²SCAN+rVV10", "program": "dft", "energy_above_hull_meV_per_atom": 211, "magnetic_order": "none"}, "notes_on_the_results": {"notes": ["Without the coupling, neither edge is a threefold level that lies clear of the other bands, so no split-off energy is given.", "The remaining notes are on the crystal's structure and ground state.", "Its volume ends 9% smaller than in the measured structure from which it began. The calculation leaves out thermal and zero-point expansion."]}, "run_times": {"this_property": ["r²SCAN single point, 2 runs (74 atoms): 10 s (18 k-points) and 27 s (56 k-points) on 16 vCPUs (Intel Xeon).", "r²SCAN single point with band energies, 2 runs (74 atoms, 18 k-points): 57 s (bands at 56 k-points) and 58 s (bands at 80 k-points) on 16 vCPUs (Intel Xeon).", "r²SCAN+SOC single point with band energies (74 atoms, 18 k-points, with a search for the band edges over many further k-points): 57 s on 16 vCPUs (Intel Xeon).", "Together these used 56 vCPU-minutes."]}}